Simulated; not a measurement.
{"formula": "ZrCo3B2", "space_group": "P6/mmm", "property": "vacancy", "of": {"defect": "Zr vacancy", "charge": 0}, "method": {"name": "r²SCAN supercell, relaxed in a fixed cell", "program": "dft", "known_error": "In 25 pure metals the vacancy's energy was 0.3 eV from the measured one on average and up to 1.1 eV off; no alloy or metallic compound was checked, and of magnetic compounds only two oxides, whose O vacancies were 0.3 and 0.9 eV too high."}, "notes": ["It is in a supercell of 72 atoms that repeats every 9.7 Å.", "In the compound the chemical potential of Zr is at most its element's, and wherever it is lower, the vacancy costs less by as much.", "The remaining notes are on the crystal's structure and ground state.", "A real form can lie above another if it is made at high pressure or temperature. DFT can also misrank two forms, as r²SCAN puts rutile above anatase, and hcp Co above bcc.", "r²SCAN puts the magnetic metals Cr, Fe and Co too low in energy beside many of their compounds, so one that has been made can seem unstable, most of all where that element is among its competing phases."], "caution": "Some of these results are doubtful; see the notes after them.", "structure": {"cell": {"a": 4.834, "c": 3.008}, "sites": [["Zr", "1a", 0, 0, 0], ["Co", "3g", 0.5, 0, 0.5], ["B", "2c", "1/3", "2/3", 0]], "relaxed_in": "r²SCAN", "starting_structure": "a calculated one from the Materials Project"}, "values": {"formation_energy_with_its_atom_put_in_its_element_eV": 4.67, "the_same_with_no_atom_moved_eV": 5.14, "element_as": "ω-Zr (space group P6/mmm, lower in r²SCAN than its usual form)", "change_of_net_moment_muB": null}, "ground_state": {"method": "r²SCAN", "program": "dft", "energy_above_hull_meV_per_atom": 57, "magnetic_order": "none"}, "notes_on_the_results": {"notes": ["Another defect let the crystal relax to a form that is 6 meV per atom lower, so the crystal may be unstable, though in a metal so small a gain may come from the sampling of k-points.", "Relaxing moves the nearest atoms: 6 B by 0.04 Å outwards on average; 12 Co by under 0.01 Å; 2 Zr by 0.23 Å inwards.", "Some of its spins oppose each other, with up to 0.4 μB on one atom.", "A learned potential (PET-OMat) gave DFT its first guess. It finds the crystal itself ready to distort, which may be its own error, so it didn't look for other minima, and one may be lower.", "It came out with a moment of 0.5 μB, which isn't settled, since r²SCAN gives false moments to some non-magnetic metals.", "The remaining notes are on the crystal's structure and ground state.", "Another structure of this formula, one from the Materials Project in space group R-3m, lies 10 meV per atom below the crystal."]}, "run_times": {"this_property": ["The learned potential PET-OMat, relaxations of a supercell with a vacancy (71 atoms, 1 defect position): 30 s on 16 vCPUs (Intel Xeon).", "r²SCAN relaxation in a fixed cell, 3 runs (3×3×3 k-mesh): from 16 s (71 atoms, 5 steps) to 2.1 min (71 atoms, spin-polarised, 4 steps) on 16 vCPUs, summing to 3.1 min.", "r²SCAN single point, 4 runs (71 atoms, spin-polarised): from 28 s (3×3×3 k-mesh) to 6.5 min (192 k-points) on 16 vCPUs, summing to 12 min.", "r²SCAN single point, 2 runs (6 atoms): 11 s (324 k-points) and 34 s (2,304 k-points) on 4 vCPUs (Intel Xeon).", "Together these used 4.2 vCPU-hours.", "Its runs, timed or not, include those on the perfect crystal, but not any shared ones behind its element's energy."]}}